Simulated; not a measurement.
{"formula": "C30H36Cl4Mn2N6", "space_group": "P-1", "property": "magnetic ground state among collinear orders", "method": {"name": "r²SCAN+rVV10", "program": "dft", "known_error": "On insulators without a U in our tests, it told rightly whether a magnet has a net moment or is an antiferromagnet in 124 of 135, missed measured ordered moments by 0.4 μB on average, and gave an order to 9 of 22 that really have none. Its competing phases and elements may have used any of our builds. Put on one zero, their energies agreed within 0.13 meV per atom in nine of ten, but about one magnetic run in fifty ended in another state."}, "notes": ["The moments are spins alone, and a site's is that within a sphere whose radius is about 0.4 of its atom's shortest bond.", "A label such as Cl1 counts that element's sites, in the structure's order.", "Without a U, the gap in r²SCAN+rVV10 of a compound with moments on an open d shell can be several times too narrow."], "caution": "Some of these results are doubtful; see the notes after them.", "values": {"magnetic_order": "ferromagnetic", "kind_of_order_is_decided_in_this_method": false, "net_moment_μB_per_formula_unit": 5.0, "magnetisation_T": 0.15, "site_moments_μB": {"Mn": 4.12, "Cl1": 0.05, "Cl2": 0.05}, "list_of_orders": [{"order": "spins opposed in all of the Mn–Mn pairs at 6.97 Å, none at 8.14 Å and all at 8.35 Å", "energy_meV_per_magnetic_atom": -0.1}, {"order": "spins opposed in all of the Mn–Mn pairs at 6.97 Å, all at 8.14 Å and none at 8.35 Å", "energy_meV_per_magnetic_atom": -0.1}, {"order": "spins opposed in none of the Mn–Mn pairs at 6.97 Å, none at 8.14 Å and all at 8.35 Å", "energy_meV_per_magnetic_atom": -0.1}, {"order": "spins opposed in all of the Mn–Mn pairs at 6.97 Å, all at 8.14 Å and all at 8.35 Å", "energy_meV_per_magnetic_atom": -0.1}, {"order": "parallel spins", "energy_meV_per_magnetic_atom": 0}]}, "structure": {"cell": {"a": 7.7, "b": 8.351, "c": 13.665, "alpha": 82.21, "beta": 84.59, "gamma": 64.6}, "sites": [["N", "2i", 0.0271, 0.0663, 0.174], ["N", "2i", 0.0624, 0.4836, 0.2945], ["N", "2i", 0.2838, 0.1933, 0.1983], ["H", "2i", 0.035, 0.2245, 0.5389], ["H", "2i", 0.1544, 0.2228, 0.8593], ["H", "2i", 0.1709, 0.4075, 0.6098], ["H", "2i", 0.2083, 0.9667, 0.7629], ["H", "2i", 0.1349, 0.6726, 0.0251], ["H", "2i", 0.2225, 0.1518, 0.4051], ["H", "2i", 0.2539, 0.2189, 0.0455], ["H", "2i", 0.2826, 0.7579, 0.3981], ["H", "2i", 0.2992, 0.412, 0.1106], ["H", "2i", 0.3442, 0.0704, 0.5807], ["H", "2i", 0.3493, 0.9448, 0.2776], ["H", "2i", 0.3626, 0.8137, 0.0165], ["H", "2i", 0.4044, 0.2278, 0.3748], ["H", "2i", 0.4592, 0.5596, 0.2644], ["H", "2i", 0.4557, 0.025, 0.089], ["H", "2i", 0.452, 1.0028, 0.749], ["H", "2i", 0.4946, 0.2994, 0.1886], ["H", "2i", 0.4808, 0.8479, 0.4587], ["Mn", "2i", 0.0487, 0.6858, 0.7606], ["C", "2i", 0.0571, 0.1584, 0.8683], ["C", "2i", 0.033, 0.4079, 0.6357], ["C", "2i", 0.0416, 0.6929, 0.4029], ["C", "2i", 0.0888, 0.0173, 0.816], ["C", "2i", 0.1055, 0.7814, 0.0687], ["C", "2i", 0.1853, 0.0072, 0.1146], ["C", "2i", 0.2203, 0.6831, 0.3667], ["C", "2i", 0.2354, 0.4731, 0.2602], ["C", "2i", 0.2309, 0.8623, 0.0619], ["C", "2i", 0.3045, 0.1123, 0.1066], ["C", "2i", 0.3182, 0.5735, 0.2936], ["C", "2i", 0.3387, 0.3434, 0.1848], ["C", "2i", 0.3721, 0.112, 0.3776], ["C", "2i", 0.3951, 0.0524, 0.2753], ["C", "2i", 0.4916, 0.0324, 0.5504], ["Cl", "2i", 0.2183, 0.7522, 0.6215], ["Cl", "2i", 0.2534, 0.4769, 0.8828]], "relaxed_in": "r²SCAN+rVV10", "starting_structure": "a measured one from the Crystallography Open Database"}, "ground_state": {"method": "r²SCAN+rVV10", "program": "dft", "energy_above_hull_meV_per_atom": 160}, "notes_on_the_results": {"notes": ["The formula unit of a net moment is C15H18Cl2MnN3.", "By their coarse meshes of k-points, the list's energies can be several meV off.", "The lowest orders that were compared lie within 1 meV per magnetic atom of each other, so in this method the crystal would order only below about 10 K, if at all, unless other pairs of spins couple more strongly.", "Its volume ends 7% smaller than in the measured structure from which it began. The calculation leaves out thermal and zero-point expansion.", "The magnetic order is undecided, since the lowest states are too close to rank with confidence. One of them has opposed spins and no net moment, and the values are for another.", "No state is clearly lower than this one, of those found from 16 collinear starts. The list's distances and energies, per Mn, are from rougher runs with fewer k-points, on the structure relaxed from parallel spins. With the two compared states relaxed and with the full k-points, the lowest of them lies 0.1 meV per Mn below this state, which is too little to count. The list leaves out further states, from −0.1 up."]}}